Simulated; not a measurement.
{"formula": "FeCoIr4", "space_group": "Cmc2_1", "property": "plasma frequency and Fermi velocity", "method": {"name": "r²SCAN", "program": "The DFT code and BoltzTraP2 26.3.1", "known_error": "In our tests on 28 metals, its plasma frequencies missed the measured ones by 13% in the median and were mostly too high, most of all in the magnets Fe and FeSn, at 1.7 and 2.6 times the measured."}, "notes": ["BoltzTraP2 interpolated the bands from 2068 irreducible k-points. The sums over the Fermi surface are at 300 K, without spin–orbit coupling. The plasma frequency is Drude's, unscreened. All electrons are taken to have one mean free path λ, which isn't calculated. Correlations that make electrons heavier are left out.", "These are the figures of the magnetic order that is given, and can change much with that order.", "The remaining notes are on the crystal's structure and ground state.", "r²SCAN puts the magnetic metals Cr, Fe and Co too low in energy beside many of their compounds, so one that has been made can seem unstable, most of all where that element is among its competing phases.", "r²SCAN can give a metal moments that are too large, or that the real one lacks, and can choose the wrong order."], "values": {"plasma_frequency_eV": 3.48, "rms_fermi_velocity_1e5_m_per_s": 2.52, "resistivity_times_mean_free_path_1e-16_ohm_m2": 11.9, "lowest_plasma_frequency_eV": 1.72, "highest_plasma_frequency_eV": 5.25, "resistivity_times_mean_free_path_along_best_axis_1e-16_ohm_m2": 5.92, "resistivity_times_mean_free_path_along_worst_axis_1e-16_ohm_m2": 35.9}, "structure": {"cell": {"a": 2.703, "b": 13.758, "c": 8.673}, "sites": [["Fe", "4a", 0, 0.1714, 0], ["Co", "4a", 0, 0.2788, 0.2574], ["Ir", "4a", 0, 0.0571, 0.7584], ["Ir", "4a", 0, 0.1685, 0.507], ["Ir", "4a", 0, 0.3816, 0.7547], ["Ir", "4a", 0, 0.4941, 0.5084]], "relaxed_in": "r²SCAN", "starting_structure": "a calculated one from the Alexandria database"}, "ground_state": {"method": "r²SCAN", "program": "dft", "energy_above_hull_meV_per_atom": 78, "magnetic_order": "antiferromagnetic"}, "notes_on_the_results": {"notes": ["The plasma frequency is 5.25 eV along a, 2.42 along c and 1.72 along b, with a root mean square of 3.48. On their own k-mesh, these sums have 0.98 states per eV and atom at the Fermi level.", "The resistivity times λ is 5.92 × 10⁻¹⁶ Ω m² along a, 18.2 along c and 35.9 along b, with a harmonic mean of 11.9."]}, "run_times": {"this_property": ["r²SCAN single point with band energies, 25 runs (24 atoms, 270 k-points, spin-polarised): from 2.2 min (bands at 160 k-points) to 6.9 min (bands at 230 k-points) on 16 vCPUs, summing to 1.8 h.", "BoltzTraP2, band interpolation and Boltzmann transport, 5 runs (24 atoms, 56 bands): from 5 s (60 irreducible k-points) to 34 s (2,068 irreducible k-points) on 4 vCPUs (AMD EPYC), summing to 62 s.", "Together these used 29 vCPU-hours."]}}